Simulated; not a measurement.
{"formula": "Cs7Cd3Br13", "space_group": "I4/mcm", "property": "effective masses", "method": {"name": "r²SCAN+rVV10 without spin–orbit coupling or phonons, as the bare bands' conductivity masses, averaged over each edge's carriers at 300 K", "program": "The DFT code and BoltzTraP2 26.3.1", "known_error": "We have no test on bands as narrow as its holes', whose masses depend strongly on the functional, and whose real carriers often hop as small polarons, while in our tests the electrons' masses of 12 semiconductors were 8% off HSE06's."}, "notes": ["A carrier's mass is the harmonic mean over directions.", "The distance to the next band is the least at one k-point, among the states within 0.1 eV of the edge.", "Coordinates of k are in the reciprocal axes of the conventional cell.", "The remaining notes are on the crystal's structure and ground state.", "The gap of a halide in r²SCAN+rVV10 is typically 25 to 35% too narrow, by our tests."], "caution": "Some of these results are doubtful; see the notes after them.", "structure": {"cell": {"a": 17.774, "c": 11.175}, "sites": [["Cs", "4b", 0, 0.5, 0.25], ["Cs", "8h", 0.2129, 0.7129, 0], ["Cs", "16j", 0.202, 0, 0.25], ["Cd", "4c", 0, 0, 0], ["Cd", "8h", 0.3727, 0.8727, 0], ["Br", "4a", 0, 0, 0.25], ["Br", "16k", 0.0151, 0.6586, 0], ["Br", "16k", 0.1121, 0.8898, 0], ["Br", "16l", 0.1744, 0.6744, 0.2955]], "relaxed_in": "r²SCAN+rVV10", "starting_structure": "a calculated one from the Materials Project"}, "values": {"electron_mass_mₑ": 0.47, "electron_masses_by_direction_mₑ": {"in the ab plane": 0.5, "along c": 0.43}, "electron_density_of_states_mass_mₑ": 0.45, "effective_density_of_conduction_states_at_300_K_per_cm3": 7.6e+18, "conduction_bottom_at": "Γ", "distance_to_the_next_conduction_band_eV": 0.51, "hole_mass_mₑ": 6.3, "hole_masses_by_direction_mₑ": {"in the ab plane": 7.5, "along c": 4.7}, "hole_density_of_states_mass_mₑ": 8.7, "effective_density_of_valence_states_at_300_K_per_cm3": 6.5e+20, "valence_top_at": "Γ", "distance_to_the_next_valence_band_eV": 0.0}, "ground_state": {"method": "r²SCAN+rVV10", "program": "dft", "energy_above_hull_meV_per_atom": 9, "magnetic_order": "none"}, "notes_on_the_results": {"notes": ["With spin–orbit coupling the valence top is at the zone-boundary point k = (0.5, 0.5, 0), so the holes' masses may differ from these."]}, "run_times": {"this_property": ["r²SCAN+rVV10 single point with band energies, 5 runs (46 atoms, 2×2×2 k-mesh): from 38 s (bands at 9 k-points) to 12 min (bands at 320 k-points) on 16 vCPUs, summing to 20 min.", "BoltzTraP2, band interpolation and Boltzmann transport (46 atoms, 21 bands, 166 irreducible k-points): 3 s on 4 vCPUs (AMD EPYC).", "Together these used 5.3 vCPU-hours."]}}